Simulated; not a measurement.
{"formula": "MoSe2", "space_group": "P6_3/mmc", "property": "a dopant's or impurity's charge states, levels and formation energy", "of": {"defect": "Na on Mo's site"}, "series": ["Guests on Mo's site in MoSe2 (P6_3/mmc)", "Na on Mo's site in different crystals"], "results": {"r²SCAN+rVV10": {"method": {"name": "r²SCAN+rVV10 supercell at one k-point, searched from several starting structures in PBEsol, corrected for its size, and set against HSE06's band edges, with the energies of the states that are stable or nearly so from a larger supercell of 114 atoms at four k-points", "program": "VASP 6.6.1 for the supercells and the alignment of the band edges, and our DFT code for the host's permittivities, gap in HSE06 and competing phases, with our own scripts for the search, the relaxations and the size correction", "known_error": "As it's run here, against 16 measured levels of s and p elements on a site (12 in Si or Ge), this method was 0.09 eV off on average, or 7% of the gap (34% at worst), where guessing mid-gap is 31% off. That passed our mark. It gave no value for 2 more. The tests of the method as it's run here weren't blind: the calculation, and our rules for which values count, were refined after results on those cases had been seen, though nothing was fitted to them. Formation energies were checked only for 8 interstitial 3d metals in Si, and were 0.43 eV (16%) from measured ones on average, and mostly too low.", "formation_energies": "They are VASP's, all raised by 0.07 eV, which is our DFT code's difference from it on single points at a charge of −1, each with its own elements. That is because VASP's PAW files here are lighter."}, "values": {"host_band_gap_in_HSE06_eV": 1.39, "stable_charges": [0, -1, -2], "further_charges_may_be_stable": true, "transition_levels": [{"charges": "0/-1", "above_valence_band_eV": 0.34, "below_conduction_band_eV": 1.05}, {"charges": "-1/-2", "above_valence_band_eV": 0.85, "below_conduction_band_eV": 0.55}], "formation_energy_with_fermi_level_at_valence_band_top_eV": {"0": 4.2, "-1": 4.54, "-2": 5.38}, "formation_energy_with_fermi_level_in_mid_gap_eV": 3.84, "growth_for_these_energies": {"favours_the_defect": "most", "chemical_potentials_from_elements_at_0_K_eV": {"Na": -2.0, "Mo": -2.23}, "in_equilibrium_with": ["solid NaSe₃ (structure by analogy)", "solid Na₂Se₃ (structure by analogy)"]}, "capture_of_a_carrier": {"check_of_the_relaxation_energy": {"method": "r²SCAN+rVV10 in VASP, on its own structures, corrected for each cell's size", "in_the_first_supercell_at_one_k_point_eV": 0.03, "in_114_atoms_with_four_k_points_eV": 0.04}, "charge_before": -2, "captures": "hole", "zero_phonon_line_eV": 0.85, "relaxation_energy_eV": 0.03, "mean_phonon_energy_meV": null, "huang_rhys_factor": null, "classical_barrier_to_nonradiative_capture_eV": null, "emission_peak_if_radiative_eV": 0.82, "emission_width_at_300_K_eV": 0.09}}, "bader_charges": {"method": "Bader's partition of r²SCAN+rVV10's density in our DFT code, on VASP's structures and spins, in units of e. They are usually much smaller than formal charges.", "by_the_cell's_charge": {"+1": {"guest": 0.8, "atom_that_it_replaces": 1.07, "nearest_neighbours": [{"element": "Se", "count": 6, "mean_charge": -0.54, "in_the_perfect_crystal": -0.53}]}, "0": {"guest": 0.8, "atom_that_it_replaces": 1.07, "nearest_neighbours": [{"element": "Se", "count": 6, "mean_charge": -0.57, "in_the_perfect_crystal": -0.53}]}, "−1": {"guest": 0.8, "atom_that_it_replaces": 1.07, "nearest_neighbours": [{"element": "Se", "count": 6, "mean_charge": -0.62, "in_the_perfect_crystal": -0.53}]}, "−2": {"guest": 0.8, "atom_that_it_replaces": 1.07, "nearest_neighbours": [{"element": "Se", "count": 6, "mean_charge": -0.65, "in_the_perfect_crystal": -0.53}]}, "−3": {"guest": 0.8, "atom_that_it_replaces": 1.07, "nearest_neighbours": [{"element": "Se", "count": 6, "mean_charge": -0.68, "in_the_perfect_crystal": -0.53}]}}}, "second_code": {"method": "Our DFT code repeated the stable states in r²SCAN+rVV10 as single points on VASP's structures and spins, with its own PAW files and its own energies of the elements. It then searched each for a lower electronic state, with the spin free and the atoms held. The structures, the band edges, any change in a larger supercell and any hydrogen-like estimate are taken from the first calculation, so those aren't checked.", "levels_above_valence_band": {"(0/−1)": {"VASP_eV": 0.34, "dft_eV": 0.34, "difference_as_percent_of_the_gap": 0.1}, "(−1/−2)": {"VASP_eV": 0.85, "dft_eV": 0.84, "difference_as_percent_of_the_gap": -0.1}}, "formation_energy_from_the_elements_in_mid_gap": {"VASP_eV": 4.0, "dft_eV": 4.07, "difference_as_percent": 1.9}, "search_by_charge": {"+1": "It found no state more than 0.05 eV lower.", "0": "It found no state more than 0.05 eV lower.", "−1": "It found no state more than 0.05 eV lower.", "−2": "It found no state more than 0.05 eV lower.", "−3": "It found no state more than 0.05 eV lower."}}}, "HSE06": {"method": {"name": "HSE06 supercell at one k-point, with the atoms relaxed from where r²SCAN+rVV10 left them after a search in PBEsol, and corrected for its size, with r²SCAN+rVV10's changes of energy in a larger supercell of 114 atoms at four k-points", "program": "Our DFT code, after the semilocal runs in VASP 6.6.1, with our own scripts for the search, the relaxations and the size correction", "known_error": "As it's run here, against 18 measured levels of s and p elements on a site (13 in Si or Ge), this method was 0.08 eV off on average, or 9% of the gap (36% at worst), and mostly too high, where guessing mid-gap is 32% off. That passed our mark. The tests of the method as it's run here weren't blind: the calculation, and our rules for which values count, were refined after results on those cases had been seen, though nothing was fitted to them."}, "values": {"host_band_gap_eV": 1.41, "stable_charges": [0, -1, -2], "further_charges_may_be_stable": true, "transition_levels": [{"charges": "0/-1", "above_valence_band_eV": 0.24, "below_conduction_band_eV": 1.17}, {"charges": "-1/-2", "above_valence_band_eV": 0.75, "below_conduction_band_eV": 0.66}], "capture_of_a_carrier": {"check_of_the_relaxation_energy": {"method": "r²SCAN+rVV10 in VASP, on its own structures, corrected for each cell's size", "in_the_first_supercell_at_one_k_point_eV": 0.03, "in_114_atoms_with_four_k_points_eV": 0.04}, "charge_before": -2, "captures": "hole", "zero_phonon_line_eV": 0.75, "relaxation_energy_eV": 0.04, "mean_phonon_energy_meV": null, "huang_rhys_factor": null, "classical_barrier_to_nonradiative_capture_eV": null, "emission_peak_if_radiative_eV": 0.71, "emission_width_at_300_K_eV": 0.11}}}, "DD-RSH-CAM": {"method": {"name": "DD-RSH-CAM supercell at one k-point, with the atoms relaxed from where r²SCAN+rVV10 left them after a search in PBEsol, and corrected for its size, with r²SCAN+rVV10's changes of energy in a larger supercell of 114 atoms at four k-points", "program": "Our DFT code, after the semilocal runs in VASP 6.6.1, with our own scripts for the search, the relaxations and the size correction", "known_error": "As it's run here, against 16 measured levels of s and p elements on a site (13 in Si or Ge), this method was 0.10 eV off on average, or 10% of the gap (42% at worst), and mostly too high, where guessing mid-gap is 31% off. That passed our mark. It gave no value for 2 more. The tests of the method as it's run here weren't blind: the calculation, and our rules for which values count, were refined after results on those cases had been seen, though nothing was fitted to them."}, "values": {"host_band_gap_eV": 1.38, "stable_charges": null, "transition_levels": [{"charges": "+1/0", "above_valence_band_eV": null, "below_conduction_band_eV": null}, {"charges": "0/-1", "above_valence_band_eV": 0.25, "below_conduction_band_eV": 1.14}, {"charges": "-1/-2", "above_valence_band_eV": 0.75, "below_conduction_band_eV": 0.64}], "capture_of_a_carrier": {"check_of_the_relaxation_energy": {"method": "r²SCAN+rVV10 in VASP, on its own structures, corrected for each cell's size", "in_the_first_supercell_at_one_k_point_eV": 0.03, "in_114_atoms_with_four_k_points_eV": 0.04}, "charge_before": -2, "captures": "hole", "zero_phonon_line_eV": 0.75, "relaxation_energy_eV": 0.04, "mean_phonon_energy_meV": null, "huang_rhys_factor": null, "classical_barrier_to_nonradiative_capture_eV": null, "emission_peak_if_radiative_eV": 0.7, "emission_width_at_300_K_eV": 0.11}}}}, "agreement": "The functionals r²SCAN+rVV10 and HSE06 agree that this defect can turn negative (an acceptor level), and that it is stable at a charge of 0, −1 and −2. A level counts here however deep it is, and needn't dope the crystal. Further charges may be stable in each. The defect has no settled list of charges in DD-RSH-CAM. Of the levels that can be compared, (−1/−2) differs most: r²SCAN+rVV10, HSE06 and DD-RSH-CAM put it 61%, 53% and 54% of the way up their gaps, and differ by 8% of the gap. Levels that aren't settled in DD-RSH-CAM are left out of this comparison, and may differ more. These results aren't independent: the hybrids start from r²SCAN+rVV10's structures and spins, or from each other's, and try no other charge, and r²SCAN+rVV10 takes HSE06's band edges.", "formation_energy_from_the_elements_in_mid_gap": {"about": "The guest comes from its element at 0 K, and any atom that it replaces returns to its own, so no compound limits their chemical potentials. The Fermi level is in the middle of HSE06's gap, and each method has its own lowest charge there. The elements have r²SCAN's structures and magnetic orders in each method, but for weak moments and moves worth under 0.05 eV, and any change that r²SCAN found in a larger supercell is added in each. Unless it's noted otherwise, the r²SCAN and rev-vdW-DF2 values are VASP's, shifted by our DFT code's difference from it on single points in r²SCAN. The HSE06 value comes from the same code and supercells as its levels, with no dispersion forces. The rev-vdW-DF2 value comes from single points in VASP on r²SCAN's structures and spins, at each charge within 0.5 eV of the lowest in r²SCAN. HSE06's and rev-vdW-DF2's formation energies haven't been checked against measurements. HSE06's value rests on elemental Mo, and a hybrid is poorly suited to a metal with partly filled d bands.", "r²SCAN+rVV10": {"program": "VASP, shifted towards our DFT code", "charge": -1, "energy_eV": 4.07}, "HSE06": {"program": "our DFT code", "charge": -1, "energy_eV": 4.55, "by_charge_with_fermi_level_at_valence_band_top_eV": {"0": 5.02, "−1": 5.26, "−2": 6.01}}, "rev-vdW-DF2": {"program": "VASP, shifted towards our DFT code", "charge": -1, "energy_eV": 4.13}, "agreement": {"on_the_sign": "they agree", "spread_eV": 0.48, "spread_as_percent_of_the_mean_size": 11}}, "explaining_quantities": {"about": "These are for the first supercell, and the charges that came out stable, except those whose energy is only an estimate. Each functional relaxes from the last one's structure, and stops once it's predicted to gain under 8 meV more (16 in r²SCAN, after its first step), so distances may be a few hundredths of an Å off its own minimum, or still the last one's. One k-point can split bonds that should be equal, by as much as 6% for a soft centre in a narrow gap, and so a splitting of that size doesn't show a real distortion. A guest's move off its site may be false too. Orbitals are Kohn–Sham ones at the supercell's one k-point, which misses the band edges, and count from that functional's own valence-band top with no correction for the cell's charge, so they aren't transition levels. The nearest atoms needn't all be bonded.", "host_band_edges_on_r²SCAN+rVV10's_structure_with_the_mean_potentials_aligned": {"r²SCAN+rVV10": {"valence_band_top_eV": 0.0, "conduction_band_bottom_eV": 0.98}, "HSE06": {"valence_band_top_eV": -0.24, "conduction_band_bottom_eV": 1.15}}, "host_static_permittivity_in_r²SCAN_principal_values": [6.8, 16.4, 16.4], "r²SCAN+rVV10": {"moments_and_shares": "within VASP's atomic spheres", "nearest_atoms_of_the_replaced_atom_Å": {"Se": [2.52, 2.52, 2.53, 2.53, 2.53, 2.53]}, "by_charge": {"+1": {"is_settled": false, "nearest_atoms_Å": {"Se": [2.68, 2.68, 2.68, 2.68, 2.69, 2.69], "Mo": [3.29, 3.29, 3.34]}, "guest_off_its_site_Å": 0.04, "largest_move_of_a_host_atom_Å": 0.19, "the_cell's_moment_μB": 0, "highest_filled_orbital": {"eV": -0.31, "percent_on_the_guest": 0}, "lowest_empty_orbital": {"eV": -0.11, "percent_on_the_guest": 0}}, "0": {"nearest_atoms_Å": {"Se": [2.67, 2.67, 2.68, 2.68, 2.69, 2.7], "Mo": [3.28, 3.28]}, "guest_off_its_site_Å": 0.06, "largest_move_of_a_host_atom_Å": 0.2, "the_cell's_moment_μB": 1, "moment_on_the_guest_μB": 0.0, "highest_filled_orbital": {"eV": -0.14, "percent_on_the_guest": 0}, "lowest_empty_orbital": {"eV": 0.09, "percent_on_the_guest": 0}}, "-1": {"no_atom_moved_in_this_functional": true, "nearest_atoms_Å": {"Se": [2.68, 2.68, 2.68, 2.69, 2.69, 2.69], "Mo": [3.32, 3.34, 3.34, 3.34]}, "guest_off_its_site_Å": 0.01, "largest_move_of_a_host_atom_Å": 0.18, "the_cell's_moment_μB": 2, "moment_on_the_guest_μB": 0.0, "highest_filled_orbital": {"eV": 0.14, "percent_on_the_guest": 0}, "lowest_empty_orbital": {"eV": 0.45, "percent_on_the_guest": 0}}, "-2": {"no_atom_moved_in_this_functional": true, "nearest_atoms_Å": {"Se": [2.67, 2.67, 2.68, 2.68, 2.68, 2.68], "Mo": [3.33, 3.34]}, "guest_off_its_site_Å": 0.02, "largest_move_of_a_host_atom_Å": 0.17, "the_cell's_moment_μB": 3, "moment_on_the_guest_μB": 0.0, "highest_filled_orbital": {"eV": 0.54, "percent_on_the_guest": 0}, "lowest_empty_orbital": {"eV": 0.82, "percent_on_the_guest": 0}}, "-3": {"is_settled": false, "no_atom_moved_in_this_functional": true, "nearest_atoms_Å": {"Se": [2.67, 2.67, 2.68, 2.68, 2.68, 2.68]}, "guest_off_its_site_Å": 0.05, "largest_move_of_a_host_atom_Å": 0.18, "the_cell's_moment_μB": 2, "moment_on_the_guest_μB": 0.0, "highest_filled_orbital": {"eV": 0.79, "percent_on_the_guest": 0}, "lowest_empty_orbital": {"eV": 1.12, "percent_on_the_guest": 0}}}}, "HSE06": {"moments_and_shares": "Hirshfeld's and Voronoi's, in our DFT code", "nearest_atoms_of_the_replaced_atom_Å": {"Se": [2.51, 2.51, 2.51, 2.51, 2.52, 2.52]}, "by_charge": {"0": {"nearest_atoms_Å": {"Se": [2.67, 2.67, 2.68, 2.69, 2.69, 2.7], "Mo": [3.29, 3.3]}, "guest_off_its_site_Å": 0.05, "largest_move_of_a_host_atom_Å": 0.22, "the_cell's_moment_μB": 1, "moment_on_the_guest_μB": 0.01, "highest_filled_orbital": {"eV": -0.22, "percent_on_the_guest": 3}, "lowest_empty_orbital": {"eV": 0.45, "percent_on_the_guest": 2}}, "-1": {"nearest_atoms_Å": {"Se": [2.67, 2.67, 2.67, 2.68, 2.68, 2.68], "Mo": [3.33]}, "guest_off_its_site_Å": 0.01, "largest_move_of_a_host_atom_Å": 0.18, "the_cell's_moment_μB": 2, "moment_on_the_guest_μB": 0.02, "highest_filled_orbital": {"eV": 0.09, "percent_on_the_guest": 3}, "lowest_empty_orbital": {"eV": 0.84, "percent_on_the_guest": 2}}, "-2": {"nearest_atoms_Å": {"Se": [2.66, 2.66, 2.67, 2.67, 2.67, 2.67]}, "guest_off_its_site_Å": 0.02, "largest_move_of_a_host_atom_Å": 0.17, "the_cell's_moment_μB": 3, "moment_on_the_guest_μB": 0.04, "highest_filled_orbital": {"eV": 0.55, "percent_on_the_guest": 2}, "lowest_empty_orbital": {"eV": 1.3, "percent_on_the_guest": 2}}, "-3": {"is_settled": false, "nearest_atoms_Å": {"Se": [2.66, 2.66, 2.67, 2.67, 2.67, 2.67]}, "guest_off_its_site_Å": 0.05, "largest_move_of_a_host_atom_Å": 0.19, "the_cell's_moment_μB": 2, "moment_on_the_guest_μB": 0.02, "highest_filled_orbital": {"eV": 0.9, "percent_on_the_guest": 2}, "lowest_empty_orbital": {"eV": 1.56, "percent_on_the_guest": 0}}}}, "DD-RSH-CAM": {"moments_and_shares": "Hirshfeld's and Voronoi's, in our DFT code", "nearest_atoms_of_the_replaced_atom_Å": {"Se": [2.51, 2.51, 2.52, 2.52, 2.52, 2.52]}, "by_charge": {"+1": {"is_settled": false, "nearest_atoms_Å": {"Se": [2.68, 2.68, 2.68, 2.68, 2.7, 2.7], "Mo": [3.3, 3.3]}, "guest_off_its_site_Å": 0.04, "largest_move_of_a_host_atom_Å": 0.21, "the_cell's_moment_μB": 0, "highest_filled_orbital": {"eV": -0.29, "percent_on_the_guest": 0}, "lowest_empty_orbital": {"eV": 0.18, "percent_on_the_guest": 2}}, "0": {"is_settled": false, "nearest_atoms_Å": {"Se": [2.67, 2.67, 2.68, 2.69, 2.69, 2.7], "Mo": [3.29, 3.3]}, "guest_off_its_site_Å": 0.05, "largest_move_of_a_host_atom_Å": 0.22, "the_cell's_moment_μB": 1, "moment_on_the_guest_μB": 0.01, "highest_filled_orbital": {"eV": -0.16, "percent_on_the_guest": 3}, "lowest_empty_orbital": {"eV": 0.47, "percent_on_the_guest": 2}}, "-1": {"is_settled": false, "nearest_atoms_Å": {"Se": [2.67, 2.67, 2.67, 2.68, 2.68, 2.68], "Mo": [3.33, 3.34]}, "guest_off_its_site_Å": 0.01, "largest_move_of_a_host_atom_Å": 0.18, "the_cell's_moment_μB": 2, "moment_on_the_guest_μB": 0.02, "highest_filled_orbital": {"eV": 0.13, "percent_on_the_guest": 3}, "lowest_empty_orbital": {"eV": 0.83, "percent_on_the_guest": 2}}, "-2": {"is_settled": false, "nearest_atoms_Å": {"Se": [2.66, 2.66, 2.67, 2.67, 2.67, 2.67]}, "guest_off_its_site_Å": 0.02, "largest_move_of_a_host_atom_Å": 0.17, "the_cell's_moment_μB": 3, "moment_on_the_guest_μB": 0.04, "highest_filled_orbital": {"eV": 0.51, "percent_on_the_guest": 2}, "lowest_empty_orbital": {"eV": 1.28, "percent_on_the_guest": 2}}, "-3": {"is_settled": false, "nearest_atoms_Å": {"Se": [2.66, 2.66, 2.66, 2.67, 2.67, 2.67]}, "guest_off_its_site_Å": 0.05, "largest_move_of_a_host_atom_Å": 0.18, "the_cell's_moment_μB": 2, "moment_on_the_guest_μB": 0.02, "highest_filled_orbital": {"eV": 0.83, "percent_on_the_guest": 2}, "lowest_empty_orbital": {"eV": 1.55, "percent_on_the_guest": 1}}}}}, "structure": {"host": {"relaxed_in": "r²SCAN+rVV10", "relaxed_by": "our DFT code", "cell": {"a": 3.305, "c": 13.093}, "sites": [["Mo", "2c", "1/3", "2/3", 0.25], ["Se", "4f", "1/3", "2/3", 0.6234]], "starting_structure": "a calculated one from the Materials Project"}, "defect_in_r²SCAN+rVV10": {"supercell_vectors_Å": [[9.916, 0.0, 0.0], [4.958, 8.588, 0.0], [0.0, 0.0, 13.093]], "the_16_nearest_atoms_from_the_guest_by_charge_Å": {"+1, not settled": [["Se", -1.78, -1.02, 1.72], ["Se", -1.76, -1.05, -1.72], ["Se", 1.74, -1.09, 1.72], ["Se", -0.06, 2.05, -1.72], ["Se", 1.77, -1.06, -1.73], ["Se", -0.02, 2.07, 1.73], ["Mo", 1.58, 2.89, 0.01], ["Mo", 3.29, -0.08, -0.02], ["Mo", -3.34, -0.06, 0.04], ["Mo", -1.72, -2.88, -0.05], ["Mo", -1.68, 2.93, -0.01], ["Mo", 1.7, -2.93, 0.01], ["Se", 3.25, 1.87, 1.63], ["Se", 3.25, 1.87, -1.64], ["Se", -3.31, 1.87, -1.63], ["Se", -0.03, -3.82, 1.63]], "0": [["Se", -1.77, -1.05, -1.71], ["Se", -1.78, -1.02, 1.72], ["Se", -0.08, 2.06, -1.71], ["Se", 1.73, -1.11, 1.72], ["Se", 1.76, -1.09, -1.72], ["Se", -0.06, 2.07, 1.73], ["Mo", 3.28, -0.11, -0.01], ["Mo", 1.55, 2.89, 0.02], ["Mo", -3.36, -0.07, 0.03], ["Mo", -1.73, -2.9, -0.01], ["Mo", -1.72, 2.94, 0.0], ["Mo", 1.68, -2.97, 0.01], ["Se", 3.21, 1.85, -1.62], ["Se", 3.21, 1.84, 1.63], ["Se", -3.34, 1.87, -1.63], ["Se", -3.34, 1.88, 1.65]], "-1": [["Se", -1.78, -1.02, 1.73], ["Se", -1.77, -1.02, -1.73], ["Se", 1.78, -1.05, 1.71], ["Se", 1.78, -1.04, -1.72], ["Se", -0.02, 2.08, -1.71], ["Se", -0.01, 2.08, 1.71], ["Mo", 3.32, -0.03, -0.01], ["Mo", 1.63, 2.92, 0.0], ["Mo", -3.34, -0.02, 0.0], ["Mo", -1.7, -2.88, -0.01], ["Mo", 1.73, -2.89, 0.0], ["Mo", -1.64, 2.95, 0.0], ["Se", 0.0, -3.79, 1.63], ["Se", 0.0, -3.79, -1.64], ["Se", -3.28, 1.91, -1.64], ["Se", 3.29, 1.91, 1.64]], "-2": [["Se", -1.77, -1.02, -1.73], ["Se", -1.77, -1.02, 1.72], ["Se", 1.76, -1.05, 1.72], ["Se", 1.76, -1.04, -1.73], ["Se", -0.02, 2.05, 1.72], ["Se", -0.02, 2.05, -1.72], ["Mo", 3.33, -0.06, 0.0], ["Mo", 1.61, 2.92, 0.0], ["Mo", -1.66, 2.93, 0.0], ["Mo", -3.36, -0.04, 0.0], ["Mo", 1.71, -2.9, 0.0], ["Mo", -1.73, -2.89, 0.0], ["Se", 3.26, 1.89, 1.63], ["Se", 3.26, 1.89, -1.63], ["Se", -0.01, -3.8, 1.63], ["Se", -0.01, -3.8, -1.63]], "-3, not settled": [["Se", -1.78, -1.02, -1.7], ["Se", -1.78, -1.03, 1.7], ["Se", 1.75, -1.07, -1.72], ["Se", 1.76, -1.07, 1.72], ["Se", -0.05, 2.05, 1.72], ["Se", -0.05, 2.06, -1.72], ["Mo", 1.57, 2.96, 0.0], ["Mo", 3.34, -0.12, 0.0], ["Mo", -1.71, 2.92, 0.0], ["Mo", 1.68, -2.94, 0.0], ["Mo", -1.75, -2.92, 0.0], ["Mo", -3.41, -0.06, 0.0], ["Se", 3.21, 1.86, 1.61], ["Se", 3.21, 1.85, -1.61], ["Se", -3.34, 1.88, 1.63], ["Se", -0.04, -3.83, -1.63]]}}}, "notes": {"on all the methods": ["Charges from +1 to −5 were calculated, in a supercell of 54 atoms whose images lie 9.9 Å apart. There, at one mean-value k-point, away from Γ, VASP relaxed 55 defect structures with PBEsol, and then, with r²SCAN+rVV10, the best at each charge that the defect held. A relaxation stops, often at its first step in the second functional, once it is predicted to gain under 4 meV more in the first or 8 meV in the second (16 after its first step), and that gain is counted. One that runs out of steps may have up to 50 meV left. The size correction (after Kumagai and Oba) uses a static permittivity of 6.8 to 16.4 by axis. That correction takes the crystal as uniform, and served for the search's comparisons of sites, structures and spins in PBEsol and r²SCAN+rVV10, and for relaxation energies. For the formation energies and levels it was then replaced, in each functional and supercell, by a like correction for a Gaussian charge in a stack of dielectric slabs, one for each layer, with 0.6 Å of vacuum between them and the same overall permittivities. That includes a dipole across the nearest gap between layers, whose size was matched to the far atoms' potentials. None of the tests against measurements used the slabs. Of the structures in PBEsol, 24 began from random distortions, at charges of +1, 0, −1, −2, −3 and −4. Where PBEsol left other forms near the best there, the lowest few were relaxed in r²SCAN+rVV10 too. That stage found no clearly lower state that is counted.", "Only the nearest neighbours are listed, so longer bonds may be left out.", "Every value leaves out spin–orbit coupling, which in r²SCAN+rVV10 hardly changes the host's gap.", "The host was relaxed with its symmetry kept. On a coarser k-mesh that both codes took, VASP's gap with the supercell's PAW files differs from our DFT code's in HSE06 by −0.001 eV (−0.1%), and in DD-RSH-CAM by +0.014 eV (+1.0%).", "DD-RSH-CAM's share of exact exchange comes from the electronic permittivity in r²SCAN, and wasn't made self-consistent. Fitted to the screening in the random-phase approximation on r²SCAN's bands, its inverse range is 1.35 Å⁻¹.", "The search can still miss a lower structure. In 91 settled defects of a random sample, twelve further random starting structures at each charge that they held lowered the least energy at some Fermi level by over 0.1 eV in 11, in r²SCAN's first supercell. The median of those falls was 0.4 eV (17% of the gap), and the largest 1.9 eV. Counting unstable charges too, 27 of 424 states fell by over 0.1 eV. This record's values include no such further random structures.", "To scale any error here, 0.1 eV is 7.2% of this crystal's gap in HSE06. The tests and other runs of ours that the methods' notes cite mostly used earlier builds of the programs."], "on r²SCAN+rVV10": ["At a charge of −5, HSE06's search found another spin lower, by up to 0.32 eV. That may not have been run or counted in r²SCAN, so its energy there may be too high, and a level wrong or missing.", "Aligned by the mean electrostatic potential, HSE06's valence-band top lies 0.24 eV below r²SCAN+rVV10's, and its conduction-band bottom 0.18 eV above r²SCAN+rVV10's, whose gap is 0.98 eV with the supercell's settings. Unless it is said below, a deep level stays put while those edges move, so its depth changes by that edge's shift.", "With r²SCAN+rVV10, VASP also relaxed the states that are stable or nearly so in a larger supercell, of 114 atoms whose images lie 14.4 Å apart, and corrected them likewise. That changed their energies by −0.17 eV at 0, −0.25 eV at −1, −0.28 eV at −2 and −0.30 eV at −3. In that cell they and the perfect crystal were last relaxed with four k-points in place of one, which by itself changed their energies by up to 0.02 eV. One more state was run in that cell, but at a charge of +1, a filled level lies too near an empty one there to be sure that it holds its electrons, so its energy is less sure. The results include those changes, while the structures and the relaxation that follows a capture are the first cell's. Any other charge takes the change of the nearest one that was repeated. Counting from the valence-band top, the first cell alone gave (+1/0) at 0.10 eV; (0/−1) at 0.42 eV; (−1/−2) at 0.88 eV; (−2/−3) at 1.28 eV. Not all of that is settled. A still larger cell might move the formation energy by up to as much again, either way.", "At a charge of −3, with two unpaired electrons and 77% of the atoms' spin on four Mo, it has 6 Se at 2.68 Å, where Mo had 6 Se at 2.53 Å. At a charge of −2, with three unpaired electrons and 85% of the atoms' spin on six Mo, it has 6 Se at 2.68 Å, where Mo had 6 Se at 2.53 Å. At a charge of −1, with two unpaired electrons and 77% of the atoms' spin on five Mo, it has 6 Se at 2.69 Å, where Mo had 6 Se at 2.53 Å. At a charge of 0, with one unpaired electron and 67% of the atoms' spin on three Mo, it has 6 Se at 2.68 Å, where Mo had 6 Se at 2.53 Å. At a charge of +1, it has 6 Se at 2.68 Å, where Mo had 6 Se at 2.53 Å.", "At a charge of −2 the defect can capture a hole from the valence-band top, which frees 0.85 eV. The atoms then move, by 0.8 amu^½ Å in mass-weighted distance, and give 0.03 eV to phonons, so the emission peaks at 0.82 eV. They relax too little within the cell for the phonons' energy to be told from noise, but by a classical estimate the band is 0.09 eV wide at half its height at 300 K. As it came, that energy is 29 meV, for a Huang–Rhys factor of 0.9, which is only for information. The two states' parabolas cross 6.4 eV up, which is the classical barrier to capture without light. Any error in HSE06's gap passes into these energies. With so little relaxation the barrier can't be told from noise either. In our tests of an earlier version of this method in GaN, emission peaks were 0.15 to 0.9 eV too low, or 4 to 26% of its gap.", "Each layer's mean position in its plane was held, since in a supercell one defect can make whole layers slide, as it couldn't in a large crystal. The spin isn't settled, since in the first supercell, with three unpaired electrons the charge of 0 lies only about 0.07 eV higher than with one; and with no unpaired electrons the charge of −1 lies only about 0.04 eV higher than with two; and with one unpaired electron the charge of −2 lies only about 0.03 eV higher than with three; and with no unpaired electrons the charge of −3 lies only about 0.08 eV higher than with two.", "At a charge of −3 the last electron lies on the host, is repelled by the defect, and is bound by less than the conduction-band bottom moves from r²SCAN to HSE06, so that charge isn't counted. At a charge of +1 the larger supercell gave no usable energy for its lowest state, so that charge's energy and levels aren't settled. Whether a charge more positive than 0 is stable isn't known, since that turns on an energy that this method can't give. Whether a charge more negative than −2 is stable isn't known, since that turns on an energy that this method can't give.", "These numbers aren't settled, and are only for information. With the Fermi level at the valence-band top, the formation energy came out at 4.10 eV at a charge of +1, 6.64 eV at −3, 8.58 eV at −4 and 10.78 eV at −5. Counted from the valence-band top, the runs put the level (+1/0) at 0.10 eV and the level (−2/−3) at 1.26 eV.", "The chemical potentials rest on energies at 0 K in r²SCAN+rVV10, by our DFT code, of the elements, the host and any competing phases, each relaxed within its symmetry and searched for lower magnetic states in small cells. Those phases were picked from lists of known and predicted crystals by earlier calculations and learned potentials' estimates, so one may have been missed. Unmeasured cells that seem to be only the host with a little of the guest weren't counted.", "The potentials depend on a compound of which our lists have no measured structure. If it isn't really so stable, the defect would usually cost less.", "This Na has no valence electron left to give once the defect's charge is −3, so at +1 the further holes are on the host's atoms."], "on HSE06": ["Our DFT code then relaxed the perfect cell and twelve of the defect's structures in HSE06, on the same lattice but without dispersion forces. The perfect cell's atoms moved by up to 0.02 Å, which gained 0.16 eV, and the defect's structures were given the same moves beforehand. The valence-band top and the gap of 1.41 eV are HSE06's by our DFT code for the crystal's own cell, whose atoms were relaxed likewise, but on a k-mesh and with its symmetry kept. That widened the gap by 0.02 eV.", "The study in r²SCAN has these doubts. At a charge of −3 the last electron lies on the host, is repelled by the defect, and is bound by less than the conduction-band bottom moves from r²SCAN to HSE06, so that charge isn't counted. At a charge of +1 the larger supercell gave no usable energy for its lowest state, so that charge's energy and levels aren't settled. Whether a charge more positive than 0 is stable isn't known, since that turns on an energy that this method can't give. Whether a charge more negative than −2 is stable isn't known, since that turns on an energy that this method can't give. The hybrid started only from its structures, so a level beside a charge of +1 isn't settled here either.", "A charge of −3 isn't counted, since in r²SCAN the last carrier at −3 lies on the host, and is repelled by the defect.", "At each structure's end our DFT code searched for a lower electronic state, with the net spin free. The atoms were held in that search, so it can miss a state that is lower only once they have moved. At a charge of −4 it found a state 0.06 eV lower, with a net moment of 1.0 μB, which isn't counted, since the host's atoms take moments in it. At a charge of −5 the state that counts is that search's, with two unpaired electrons, and lies 0.32 eV below the state with no net spin from which the search began, which is part of its gain on relaxing.", "With r²SCAN+rVV10, VASP also relaxed the states that are stable or nearly so in a larger supercell, of 114 atoms whose images lie 14.4 Å apart, and corrected them likewise. That changed their energies by −0.17 eV at 0, −0.25 eV at −1, −0.28 eV at −2 and −0.30 eV at −3. In that cell they and the perfect crystal were last relaxed with four k-points in place of one, which by itself changed their energies by up to 0.02 eV. One more state was run in that cell, but at a charge of +1, a filled level lies too near an empty one there to be sure that it holds its electrons, so its energy is less sure. HSE06 wasn't run in that cell, and its energies at those charges are given the same changes. Any other charge takes the change of the nearest one that was repeated.", "As the Fermi level rises through the gap, the defect's charge seems to go from 0 to −1, then −2, then −3. (0/−1) lies 0.24 eV above the valence-band top and 1.17 eV below the conduction-band bottom. (−1/−2) lies 0.75 eV above the valence-band top and 0.66 eV below the conduction-band bottom. (−2/−3) isn't settled, and came out 1.21 eV above the valence-band top and 0.21 eV below the conduction-band bottom. No positive state was found to be stable in the gap (though the crossing (+1/0) lies only 0.02 eV inside the valence band).", "Counting from the valence-band top, the study from r²SCAN+rVV10's energies, in HSE06's gap of 1.39 eV on r²SCAN's structure, has (+1/0) at 0.10 eV; (0/−1) at 0.34 eV; (−1/−2) at 0.85 eV; (−2/−3) at 1.26 eV. Not all of that study's levels are settled.", "At a charge of −3, with two unpaired electrons and 72% of the atoms' spin on four Mo, it has 6 Se at 2.66 Å, where Mo had 6 Se at 2.51 Å. At a charge of −2, with three unpaired electrons and 79% of the atoms' spin on six Mo, it has 6 Se at 2.67 Å, where Mo had 6 Se at 2.51 Å. At a charge of −1, with two unpaired electrons and 60% of the atoms' spin on three Mo, it has 6 Se at 2.68 Å, where Mo had 6 Se at 2.51 Å. At a charge of 0, with one unpaired electron and 55% of the atoms' spin on two Mo, it has 6 Se at 2.67 to 2.70 Å, where Mo had 6 Se at 2.51 Å.", "The defect's own relaxation in HSE06 gained 0.02 eV at +1, 0.03 eV at 0, 0.02 eV at −1, 0.01 eV at −2, 0.01 eV at −3, 0.02 eV at −4 and 0.33 eV at −5.", "At a charge of −2 the defect can capture a hole from the valence-band top, which frees 0.75 eV. The atoms then move, by 0.7 amu^½ Å in mass-weighted distance, and give 0.04 eV to phonons, so the emission peaks at 0.71 eV. They relax too little within the cell for the phonons' energy to be told from noise, but by a classical estimate the band is 0.11 eV wide at half its height at 300 K. As it came, that energy is 27 meV, for a Huang–Rhys factor of 1.6, which is only for information. The two states' parabolas cross 2.9 eV up, which is the classical barrier to capture without light. Any error in HSE06's gap passes into these energies. With so little relaxation the barrier can't be told from noise either. This hybrid's light, as it's calculated here, wasn't checked against measurement.", "Each layer's mean position in its plane was held, since in a supercell one defect can make whole layers slide, as it couldn't in a large crystal. That near the conduction-band bottom, and at so high a charge, (−2/−3) may not lie in the gap at all, given the error of the correction for the cell's size."], "on DD-RSH-CAM": ["Our DFT code then relaxed the perfect cell and twelve of the defect's structures in DD-RSH-CAM, on the same lattice but without dispersion forces. The perfect cell's atoms moved by up to 0.02 Å, which gained 0.14 eV, and the defect's structures were given the same moves beforehand. The valence-band top and the gap of 1.38 eV are DD-RSH-CAM's by our DFT code for the crystal's own cell, whose atoms were relaxed likewise, but on a k-mesh and with its symmetry kept. That widened the gap by 0.02 eV. DD-RSH-CAM's share of exact exchange falls from 100% at short range to 8% at long range, which is the inverse of the crystal's electronic permittivity, and is half way between at 0.4 Å. Where a band edge is made of d levels whose shell isn't full, DD-RSH-CAM's gap can be far too wide: by 1 to 3 eV in the monoxides from MnO to NiO (Liu et al., 2020, J. Phys.: Condens. Matter 32, 015502). In our tests it is 0.7 eV too wide in TiO₂, whose shell is empty, and in LiCoO₂, whose cobalt has no moment, it is 6.5 eV where HSE06 gives 4.2.", "The study in r²SCAN has these doubts. At a charge of −3 the last electron lies on the host, is repelled by the defect, and is bound by less than the conduction-band bottom moves from r²SCAN to HSE06, so that charge isn't counted. At a charge of +1 the larger supercell gave no usable energy for its lowest state, so that charge's energy and levels aren't settled. Whether a charge more positive than 0 is stable isn't known, since that turns on an energy that this method can't give. Whether a charge more negative than −2 is stable isn't known, since that turns on an energy that this method can't give. The hybrid started only from its structures, so a level beside a charge of +1 isn't settled here either.", "A charge of −3 isn't counted, since in r²SCAN the last carrier at −3 lies on the host, and is repelled by the defect.", "At each structure's end our DFT code searched for a lower electronic state, with the net spin free. The atoms were held in that search, so it can miss a state that is lower only once they have moved. At a charge of −5 it found a state 0.24 eV lower, with a net moment of 2.0 μB, which isn't counted, since the host's atoms take moments in it.", "With r²SCAN+rVV10, VASP also relaxed the states that are stable or nearly so in a larger supercell, of 114 atoms whose images lie 14.4 Å apart, and corrected them likewise. That changed their energies by −0.17 eV at 0, −0.25 eV at −1, −0.28 eV at −2 and −0.30 eV at −3. In that cell they and the perfect crystal were last relaxed with four k-points in place of one, which by itself changed their energies by up to 0.02 eV. One more state was run in that cell, but at a charge of +1, a filled level lies too near an empty one there to be sure that it holds its electrons, so its energy is less sure. DD-RSH-CAM wasn't run in that cell, and its energies at those charges are given the same changes. Any other charge takes the change of the nearest one that was repeated.", "As the Fermi level rises through the gap, the defect's charge seems to go from +1 to 0, then −1, then −2, then −3. (+1/0) isn't settled, and came out 0.00 eV above the valence-band top and 1.38 eV below the conduction-band bottom. (0/−1) lies 0.25 eV above the valence-band top and 1.14 eV below the conduction-band bottom. (−1/−2) lies 0.75 eV above the valence-band top and 0.64 eV below the conduction-band bottom. (−2/−3) isn't settled, and came out 1.21 eV above the valence-band top and 0.18 eV below the conduction-band bottom.", "Counting from the valence-band top, the study from r²SCAN+rVV10's energies, in HSE06's gap of 1.4 eV, has (+1/0) at 0.10 eV; (0/−1) at 0.34 eV; (−1/−2) at 0.85 eV; (−2/−3) at 1.26 eV. That puts (+1/0) 1.30 eV, (0/−1) 1.05 eV, (−1/−2) 0.55 eV and (−2/−3) 0.13 eV below HSE06's conduction-band bottom. Not all of that study's levels are settled.", "At a charge of −3, with two unpaired electrons and 78% of the atoms' spin on five Mo, it has 6 Se at 2.66 Å, where Mo had 6 Se at 2.51 Å. At a charge of −2, with three unpaired electrons and 80% of the atoms' spin on six Mo, it has 6 Se at 2.67 Å, where Mo had 6 Se at 2.51 Å. At a charge of −1, with two unpaired electrons and 62% of the atoms' spin on three Mo, it has 6 Se at 2.68 Å, where Mo had 6 Se at 2.51 Å. At a charge of 0, with one unpaired electron and 56% of the atoms' spin on two Mo, it has 6 Se at 2.67 to 2.70 Å, where Mo had 6 Se at 2.51 Å. At a charge of +1, it has 6 Se at 2.68 Å, where Mo had 6 Se at 2.51 Å.", "The defect's own relaxation in DD-RSH-CAM gained 0.02 eV at +1, 0.02 eV at 0, 0.02 eV at −1, 0.01 eV at −2, 0.01 eV at −3, 0.02 eV at −4 and 0.01 eV at −5.", "At a charge of −2 the defect can capture a hole from the valence-band top, which frees 0.75 eV. The atoms then move, by 0.8 amu^½ Å in mass-weighted distance, and give 0.04 eV to phonons, so the emission peaks at 0.70 eV. They relax too little within the cell for the phonons' energy to be told from noise, but by a classical estimate the band is 0.11 eV wide at half its height at 300 K. As it came, that energy is 27 meV, for a Huang–Rhys factor of 1.5, which is only for information. The two states' parabolas cross 3.0 eV up, which is the classical barrier to capture without light. Any error in DD-RSH-CAM's gap passes into these energies. With so little relaxation the barrier can't be told from noise either. This hybrid's light, as it's calculated here, wasn't checked against measurement.", "Each layer's mean position in its plane was held, since in a supercell one defect can make whole layers slide, as it couldn't in a large crystal. That near the conduction-band bottom, and at so high a charge, (−2/−3) may not lie in the gap at all, given the error of the correction for the cell's size.", "This Na has no valence electron left to give once the defect's charge is −3, so at +1 the further holes are on the host's atoms."]}, "run_times": ["HSE06 single point, with a search for lower states, in our DFT code (54 atoms): 751 s on 8 vCPUs (Intel Xeon).", "HSE06 relaxation, with a search for lower states, in our DFT code, 13 runs (54 atoms): 668 to 8,538 s each on 8 vCPUs (AMD EPYC, Intel Xeon).", "HSE06 band edges of the host in our DFT code (6 atoms): 7 s on 16 vCPUs (AMD EPYC).", "HSE06 relaxation of the host's own cell in our DFT code (6 atoms): 10 s on 8 vCPUs (AMD EPYC).", "HSE06 band edges of the host in our DFT code (6 atoms): 25 s on 8 vCPUs (Intel Xeon).", "DD-RSH-CAM single point, with a search for lower states, in our DFT code, 2 runs (54 atoms): 794 to 1,008 s each on 8 vCPUs (AMD EPYC, Intel Xeon).", "DD-RSH-CAM relaxation, with a search for lower states, in our DFT code, 13 runs (54 atoms): 394 to 7,272 s each on 8 vCPUs (AMD EPYC, Intel Xeon).", "DD-RSH-CAM band edges of the host in our DFT code (6 atoms): 7 s on 16 vCPUs (AMD EPYC).", "DD-RSH-CAM relaxation of the host's own cell in our DFT code (6 atoms): 13 s on 8 vCPUs (AMD EPYC).", "DD-RSH-CAM band edges of the host in our DFT code (6 atoms): 30 s on 8 vCPUs (Intel Xeon).", "HSE06 single point, with a search for lower states, in our DFT code (54 atoms): 21 s on one H100.", "HSE06 single point of a reference in our DFT code, 2 runs (1 atoms): 11 to 14 s each on 8 vCPUs (AMD EPYC).", "r²SCAN+rVV10 single point, with a search for lower states, in our DFT code, 6 runs (54 atoms): 174 to 435 s each on 8 vCPUs (AMD EPYC, Intel Xeon).", "r²SCAN+rVV10 single point of a reference in our DFT code, 2 runs (1 atoms): 4 to 5 s each on 8 vCPUs (AMD EPYC, Intel Xeon)."]}